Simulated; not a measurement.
{"series": "Core levels of the products of the adsorption of compounds of Ta on bare RuAl(110)", "what_changes": "the ligands", "about": "These values are gathered from the members' own records, and the series may have further members that aren't given here. A pair of members is compared in the methods that have both. The methods disagree on it if two put it in opposite orders, each by more than any stated margin, and it's otherwise too close to tell if one is within that margin. Signs are counted likewise. A percentage is null where the mean size is within the margin. Agreement between methods doesn't show that they're right.", "quantities": [{"quantity": "Ta 4f7/2 binding energy from the Fermi level, in eV", "methods_and_checks": ["Plane-wave PAW DFT in VASP 6.6.1, as the difference of total energies with and without a core hole, corrected on a surface for the hole's periodic images. Each functional takes the same structure, which r²SCAN+rVV10 in our DFT code relaxed, mostly from a learned potential's proposal. Each element's binding energies are tied to one measured line, so the functionals' agreement on their size shows little, and it's their changes between members that test them. The runs have a frozen core, and on our test molecules r²SCAN's 2p shifts of Al, Si, P and S were on average 6 to 7% larger than all-electron PySCF's, by up to 0.6 eV, and some metals' were off by as large a share or more. A small shift whose initial- and final-state parts nearly cancel can be off by a larger one. A member with unlike atoms of an element gives the sort that its note names. Unless the quantity names an element, that atom can be of another element from one member to the next, as the one that binds comes first. Outside metals each face has its own zero, its vacuum level, so a change of binding energy between faces includes that of their potentials, and spectra wouldn't show it as it stands. Members can differ in their site and coverage, and their own records have the known errors."], "members": [{"member": "TaCl5", "note": "4f7/2 of Ta in Cl4Ta, bonded to 4 Cl, and to 2 Ru and 2 Al of the surface; its sort is unchecked against measurements", "r²SCAN": 24.26, "RPBE": 24.06, "PBEsol": 24.0}, {"member": "Ta(NMe2)5", "note": "4f7/2 of Ta in C8H24N4Ta, bonded to 4 N, and to 2 Ru and 2 Al of the surface; its sort is unchecked against measurements", "r²SCAN": 23.96, "RPBE": 23.73, "PBEsol": 23.63}], "agreement": {"margin": 0.1, "all methods": {"on_each_member's_sign": {"agree": 2, "disagree": 0}, "on_each_pair's_order": {"agree": 1, "disagree": 0}}, "RPBE against r²SCAN": {"on_each_member's_sign": {"agree": 2, "disagree": 0}, "on_each_pair's_order": {"agree": 1, "disagree": 0}, "mean_difference": -0.215, "mean_absolute_difference_as_percent_of_the_mean_size": 0.9, "mean_absolute_difference_in_changes_between_members_as_percent_of_their_mean_size": 10.0}, "PBEsol against r²SCAN": {"on_each_member's_sign": {"agree": 2, "disagree": 0}, "on_each_pair's_order": {"agree": 1, "disagree": 0}, "mean_difference": -0.295, "mean_absolute_difference_as_percent_of_the_mean_size": 1.2, "mean_absolute_difference_in_changes_between_members_as_percent_of_their_mean_size": 23.3}}}, {"quantity": "shift of the named atom's line from the free molecule's, in eV", "methods_and_checks": ["Plane-wave PAW DFT in VASP 6.6.1, as the difference of total energies with and without a core hole, corrected on a surface for the hole's periodic images. Each functional takes the same structure, which r²SCAN+rVV10 in our DFT code relaxed, mostly from a learned potential's proposal. Each element's binding energies are tied to one measured line, so the functionals' agreement on their size shows little, and it's their changes between members that test them. The runs have a frozen core, and on our test molecules r²SCAN's 2p shifts of Al, Si, P and S were on average 6 to 7% larger than all-electron PySCF's, by up to 0.6 eV, and some metals' were off by as large a share or more. A small shift whose initial- and final-state parts nearly cancel can be off by a larger one. A member with unlike atoms of an element gives the sort that its note names. Unless the quantity names an element, that atom can be of another element from one member to the next, as the one that binds comes first. Outside metals each face has its own zero, its vacuum level, so a change of binding energy between faces includes that of their potentials, and spectra wouldn't show it as it stands. Members can differ in their site and coverage, and their own records have the known errors."], "members": [{"member": "TaCl5", "note": "4f7/2 of Ta in Cl4Ta, bonded to 4 Cl, and to 2 Ru and 2 Al of the surface; counted from free TaCl5's Ta bonded to 5 Cl; its sort is unchecked against measurements", "r²SCAN": -4.84, "RPBE": -4.66, "PBEsol": -4.46}, {"member": "Ta(NMe2)5", "note": "4f7/2 of Ta in C8H24N4Ta, bonded to 4 N, and to 2 Ru and 2 Al of the surface; counted from free Ta(NMe2)5's Ta bonded to 5 N; its sort is unchecked against measurements", "r²SCAN": -0.67, "RPBE": -0.7, "PBEsol": -0.47}], "agreement": {"margin": 0.1, "all methods": {"on_each_member's_sign": {"agree": 2, "disagree": 0}, "on_each_pair's_order": {"agree": 1, "disagree": 0}}, "RPBE against r²SCAN": {"on_each_member's_sign": {"agree": 2, "disagree": 0}, "on_each_pair's_order": {"agree": 1, "disagree": 0}, "mean_difference": 0.075, "mean_absolute_difference_as_percent_of_the_mean_size": 3.8, "mean_absolute_difference_in_changes_between_members_as_percent_of_their_mean_size": 5.0}, "PBEsol against r²SCAN": {"on_each_member's_sign": {"agree": 2, "disagree": 0}, "on_each_pair's_order": {"agree": 1, "disagree": 0}, "mean_difference": 0.29, "mean_absolute_difference_as_percent_of_the_mean_size": 10.5, "mean_absolute_difference_in_changes_between_members_as_percent_of_their_mean_size": 4.3}}}, {"quantity": "shift from the substrate's own line, of a surface atom that the species has changed, in eV", "methods_and_checks": ["Plane-wave PAW DFT in VASP 6.6.1, as the difference of total energies with and without a core hole, corrected on a surface for the hole's periodic images. Each functional takes the same structure, which r²SCAN+rVV10 in our DFT code relaxed, mostly from a learned potential's proposal. Each element's binding energies are tied to one measured line, so the functionals' agreement on their size shows little, and it's their changes between members that test them. The runs have a frozen core, and on our test molecules r²SCAN's 2p shifts of Al, Si, P and S were on average 6 to 7% larger than all-electron PySCF's, by up to 0.6 eV, and some metals' were off by as large a share or more. A small shift whose initial- and final-state parts nearly cancel can be off by a larger one. A member with unlike atoms of an element gives the sort that its note names. Unless the quantity names an element, that atom can be of another element from one member to the next, as the one that binds comes first. Outside metals each face has its own zero, its vacuum level, so a change of binding energy between faces includes that of their potentials, and spectra wouldn't show it as it stands. Members can differ in their site and coverage, and their own records have the known errors."], "members": [{"member": "TaCl5", "note": "3d5/2 of surface Ru bonded to 6 Al and 4 Ru, and to Ta and Cl of the species; its sort is unchecked against measurements", "r²SCAN": 0.54, "RPBE": 0.5, "PBEsol": 0.5}, {"member": "Ta(NMe2)5", "note": "3d5/2 of surface Ru bonded to H, 6 Al and 4 Ru, and to C and N of the species; its sort is unchecked against measurements", "r²SCAN": 0.96, "RPBE": 0.9, "PBEsol": 0.86}], "agreement": {"margin": 0.1, "all methods": {"on_each_member's_sign": {"agree": 2, "disagree": 0}, "on_each_pair's_order": {"agree": 1, "disagree": 0}}, "RPBE against r²SCAN": {"on_each_member's_sign": {"agree": 2, "disagree": 0}, "on_each_pair's_order": {"agree": 1, "disagree": 0}, "mean_difference": -0.05, "mean_absolute_difference_as_percent_of_the_mean_size": 6.7, "mean_absolute_difference_in_changes_between_members_as_percent_of_their_mean_size": 4.8}, "PBEsol against r²SCAN": {"on_each_member's_sign": {"agree": 2, "disagree": 0}, "on_each_pair's_order": {"agree": 1, "disagree": 0}, "mean_difference": -0.07, "mean_absolute_difference_as_percent_of_the_mean_size": 9.3, "mean_absolute_difference_in_changes_between_members_as_percent_of_their_mean_size": 14.3}}}]}